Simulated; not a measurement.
{"formula": "B4C", "space_group": "R-3m", "property": "vacancy", "of": {"defect": "B vacancy", "site": ["B", "18h", 0.166, 0.834, 0.1404], "charge": 0}, "method": {"name": "r²SCAN supercell, relaxed in a fixed cell", "program": "dft", "known_error": "In 25 pure metals the vacancy's energy was 0.3 eV from the measured one on average and up to 1.1 eV off, and five vacancies other than O's in compounds with a gap were 0.2 to 1.1 eV too low; no alloy or metallic compound was checked, and of magnetic compounds only two oxides, whose O vacancies were 0.3 and 0.9 eV too high."}, "notes": ["It is in a supercell of 120 atoms that repeats every 10.3 Å.", "In the compound the chemical potential of B is at most its element's, and wherever it is lower, the vacancy costs less by as much.", "Only the neutral defect was calculated, though in a crystal with a gap a charged one may cost less.", "An element's sites are numbered in the order in which the structure lists them.", "The remaining notes are on the crystal's structure and ground state.", "A real form can lie above another if it is made at high pressure or temperature. DFT can also misrank two forms, as r²SCAN puts rutile above anatase, and hcp Co above bcc.", "The gap in r²SCAN is typically 20 to 30% too narrow, by our tests."], "values": {"formation_energy_with_its_atom_put_in_its_element_eV": 4.66, "the_same_with_no_atom_moved_eV": 5.43, "element_as": "α-rhombohedral B (space group R-3m)", "change_of_net_moment_muB": 1.0}, "structure": {"cell": {"a": 5.632, "c": 12.076}, "sites": [["B", "18h", 0.1079, 0.8921, 0.3861], ["B", "18h", 0.166, 0.834, 0.1404], ["C", "3a", 0, 0, 0], ["C", "6c", 0, 0, 0.1098]], "relaxed_in": "r²SCAN", "starting_structure": "a calculated one from the Alexandria database"}, "ground_state": {"method": "r²SCAN", "program": "dft", "energy_above_hull_meV_per_atom": 78, "magnetic_order": "none"}, "notes_on_the_results": {"notes": ["Of the sites that DFT relaxed, the cheapest is B2.", "Relaxing moves the nearest atoms: 1 C by 0.24 Å outwards; 5 B by between 0.03 Å inwards and 0.09 Å outwards.", "The crystal's gap in r²SCAN is 1.79 eV, and the vacancy leaves 3.0 empty states in it, about 1.1 eV above the valence band (from 0.9 to 1.4 eV in this cell). Its filled levels lie up to about 0.2 eV above the valence band.", "A learned potential (PET-OMat) gave DFT its first guesses, and found no other low minimum by pushing the atoms around this vacancy. Also relaxed: B1, 0.82 eV higher (its largest move is B's 0.19 Å and its highest filled level lies about 0.6 eV above the valence band).", "The remaining notes are on the crystal's structure and ground state.", "The crystal lies 78 meV per atom above another structure of this formula, one from the Materials Project in space group Cm."]}, "run_times": {"this_property": ["The learned potential PET-OMat, relaxations of a supercell with a vacancy (119 atoms, 2 defect positions): 2.1 min on 16 vCPUs (AMD EPYC).", "r²SCAN relaxation in a fixed cell, 5 runs (9 k-points): from 18 s (119 atoms, 6 steps) to 35 s (119 atoms, spin-polarised, 6 steps) on 16 vCPUs (AMD EPYC), summing to 2.1 min.", "r²SCAN single point, 7 runs (119 atoms, spin-polarised): from 22 s (9 k-points) to 52 s (3×3×3 k-mesh) on 16 vCPUs (AMD EPYC), summing to 3.7 min.", "r²SCAN single point, 2 runs (15 atoms): 5 s (72 k-points) and 5 s (6×6×6 k-mesh) on 4 vCPUs (AMD EPYC).", "Together these used 2.1 vCPU-hours.", "Its runs, timed or not, include those on the perfect crystal, but not any shared ones behind its element's energy."]}}